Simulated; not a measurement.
{"formula": "CdAlAsSe", "space_group": "R3m", "property": "point defect", "of": {"defect": "In on Cd's site"}, "method": {"name": "r²SCAN+rVV10 supercell at one k-point, searched from several starting structures in PBEsol, corrected for its size, and set against HSE06's band edges", "program": "VASP 6.6.1, with our DFT code for the band edges and the permittivity, and pydefect 0.10.1 for the correction", "known_error": "Twenty donors' levels were 0.15 eV from measured ones on average, but the seven deeper than 0.1 eV were 0.4 off and the worst 1.4; formation energies were 0.5 eV off for Schottky and Frenkel pairs, nearly all in halides, and a like calculation of neutral oxygen vacancies was 0.8 eV off."}, "notes": ["Charges from +1 to −1 were calculated, in a supercell of 48 atoms whose images lie 11.0 Å apart. There, at one mean-value k-point, away from Γ, VASP relaxed ten defect structures with PBEsol, and then, with r²SCAN+rVV10, the best at each charge that the defect held. A relaxation stops, often at its first step in the second functional, once it is predicted to gain under 4 meV more in the first or 8 meV in the second, and that gain is counted. One that runs out of steps may have up to 50 meV left. The size correction (after Kumagai and Oba) uses a static permittivity of 10.0 to 10.5 by axis.", "Only the nearest neighbours are listed, so longer bonds may be left out.", "The remaining notes are on the crystal's structure and ground state.", "The gap in r²SCAN+rVV10 is typically 20 to 30% too narrow, by our tests."], "values": {"host_band_gap_eV": 2.01, "stable_charges": [1, 0], "transition_levels": [{"charges": "+1/0", "above_valence_band_eV": 1.99, "below_conduction_band_eV": 0.02, "kind": "shallow donor"}], "formation_energy_with_fermi_level_at_valence_band_top_eV": {"+1": -0.93, "0": 1.06, "-1": 3.26}, "formation_energy_with_fermi_level_in_mid_gap_eV": 0.07, "growth_for_these_energies": {"favours_the_defect": "most", "chemical_potentials_from_elements_at_0_K_eV": {"In": 0.0, "Cd": -0.03}, "in_equilibrium_with": ["the phases into which the crystal would decompose, in its place", "solid InAlAs₂ from Alexandria", "solid InAlSe₂ from OQMD"]}}, "structure": {"cell": {"a": 4.104, "c": 20.663}, "sites": [["Cd", "3a", 0, 0, 0], ["Al", "3a", 0, 0, 0.4935], ["As", "3a", 0, 0, 0.1254], ["Se", "3a", 0, 0, 0.6105]], "relaxed_in": "r²SCAN+rVV10", "starting_structure": "a calculated one, made by putting other elements into a structure from the Materials Project or the Crystallography Open Database and relaxing it with the learned potential PET-OMat"}, "ground_state": {"method": "r²SCAN+rVV10", "program": "our DFT code", "energy_above_hull_meV_per_atom": 11, "magnetic_order": "none"}, "notes_on_the_results": {"notes": ["Aligned by the mean electrostatic potential, HSE06's valence-band top lies 0.24 eV below r²SCAN+rVV10's, and its conduction-band bottom 0.14 eV above r²SCAN+rVV10's, whose gap is 1.62 eV with the supercell's settings. Unless it is said below, a deep level stays put while those edges move, so its depth changes by that edge's shift.", "The level (+1/0) is shallow: no deeper state of its electron was found by a search that began in PBEsol, and a hydrogen-like model with a calculated band mass of 0.13 free-electron masses binds it by roughly 0.017 eV. No negative state was found to be stable in the gap (though the crossing (+1/−1) lies only 0.09 eV inside the conduction band).", "At a charge of +1, it has 3 Se at 2.59 Å and 1 As at 2.61 Å, where Cd had 1 As at 2.59 Å and 3 Se at 2.64 Å.", "At a charge of −1 it or the atoms near it can rearrange, but the best such structure that was found misses being stable by 0.20 eV where it comes nearest: it has 1 As at 2.76 Å, 2 Se at 2.77 Å, 2 Cd at 3.08 Å and 1 Al at 3.15 Å, where Cd had 1 As at 2.59 Å and 3 Se at 2.64 Å (of which 1 Se is now 3.47 Å away), and lies 1.4 Å off the site.", "These energies put the crystal 11 meV per atom above its competing phases of other formulas, which is within the functional's error, so it is taken as level with them, which narrows the chemical potentials' range or fixes them.", "With the Fermi level less than 0.93 eV above the valence-band top its energy is below zero, so it would form until it had pushed the Fermi level back."]}, "run_times": {"this_property": ["Our DFT code, r²SCAN single point, 2 runs (4 atoms): 6 s (108 k-points) and 7 s (400 k-points) on 4 vCPUs (Intel Xeon 6975P-C).", "Our DFT code, r²SCAN single point with band energies, 3 runs (4 atoms): from 4 s (108 k-points, bands at 3 k-points) to 10 s (108 k-points, bands at 68 k-points) on 4 vCPUs, summing to 21 s.", "Our DFT code, HSE06 single point (4 atoms, 108 k-points): 13 s on 16 vCPUs (AMD EPYC).", "Our DFT code, r²SCAN DFPT Γ-point phonons, permittivity and Born charges with their ground state (4 atoms, 196 k-points, 9×9×9 k-mesh for the density and further k-points of its own for the field's response): 78 s on 4 vCPUs (AMD EPYC).", "pydefect, finite-size charge corrections, 15 runs: 2 to 3 s each on 4 vCPUs, summing to 37 s.", "Its runs, timed or not, include those on the perfect crystal, and any on an element, but not those behind its hull of competing phases."]}}